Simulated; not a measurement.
{"defect": "interstitial H", "place": "1.0 Å into the amorphous Al₂O₃ from interface 1, monolayer MoS₂ under amorphous Al₂O₃", "stack": "amorphous Al₂O₃ on monolayer MoS₂", "series": ["interstitial H in a stack of amorphous Al₂O₃ on monolayer MoS₂, by its depth at interface 1, monolayer MoS₂ under amorphous Al₂O₃"], "model": "The clean cell has 210 atoms and is 12.7 × 11.0 Å in the plane. It repeats 6 Å of monolayer MoS₂ and 13 Å of amorphous Al₂O₃, with no vacuum. The periodic stack alternates unstrained monolayer MoS₂ with amorphous Al₂O₃, whose outermost O atoms are 11 Å apart, across van der Waals gaps. The oxide's faces have 2.9 hydroxyl groups per nm². The oxide was melted and quenched alone, between flat walls, on the learned potential NEP89, and then annealed on the learned potential PET-MAD, while a restraint kept the film from polarising along the normal. This one was chosen from 8 that r²SCAN+rVV10 relaxed, by their energies, gaps, built-in fields and odd coordinations. r²SCAN+rVV10 aged it by keeping whichever of 168 local disturbances lowered it, and relaxed its atoms and its period. It is one model of many possible local structures. The disorder of so small a cell leaves a built-in field of about 0.4 V/nm in the film, in HSE06, which shifts its levels with depth.", "method": "Plane-wave PAW DFT in our DFT code, with waves that fade out about a cutoff of 510 eV and end at 561, the one k-point (¼, ¼, ¼) and 0.01 eV of Gaussian smearing. The meta-GGA r²SCAN and the screened hybrid HSE06 each relaxed all the atoms, at a fixed lattice. In this stack r²SCAN has rVV10 and HSE06 has D3(BJ), and the others have no dispersion. In the model that corrects for periodic images, the sheet has its bulk crystal's permittivities over one layer's spacing, and a further 0.6 Å of vacuum, with smoothed edges, parts it from the insulator on each side. That width was fitted to the far atoms' potentials in 58 charged states of such stacks with glasses, and in five with h-BN. The learned potential PET-MAD, which knows no charge, relaxed 114 starts near this site and proposed 32 forms. Rough neutral single points, and then the relaxed states' orbitals, suggested which charges could be stable with the Fermi level between about -0.6 and 3.7 eV on HSE06's scale below. No charge past ±4 was tried, nor past ±2 in a cell that differs from the clean one only by an O atom or an added H. r²SCAN relaxed the likeliest forms, and some that were built by rule, with the charge +1, 0 or −1. In each charge that it held, it also relaxed any new form among the lowest two that another learned potential found from those forms and 32 or more distortions. That search had two rounds, whose starts and forms are counted together, repeats included. The second had more and other distortions, and handed up to twice as many forms to r²SCAN. HSE06 relaxed the lowest of them and further starts, with the charge +1, 0 or −1. Each charge's lowest state was then solved again, in every functional, with a free spin and a search for lower electronic states. A charge counts only if it stays at the defect. Its periodic images are removed by this study's own solution of Komsa and Pasquarello's model, with a Gaussian charge and a fitted dipole between layers of calculated permittivity, lined up at the far atoms. As a check, HSE06 relaxed each state again in a cell of twice the area, without that search. A layer's band edges are calculated apart, in the same functional on a k-mesh, and lined up by the potential at its inner atoms. They are the bulk material's, and lack a thin layer's confinement, though a monolayer's are those of the lone sheet. A crystal's have r²SCAN's shift from spin–orbit coupling, which nothing else has, and a glass's lie in the tails of its bands. No energy has vibrations or temperature.", "known_errors": "Against 10 measured levels of dangling bonds at Si and SiC under SiO₂, HSE06 was 0.58 eV off on average (28% of the gap). That failed our check, as it did no better between like cases than predicting no change. On Si its +1/0 levels were on average 0.31 eV too low (28%), and its 0/−1 levels 0.13 eV too high (12%). On SiC those of a C adatom over a second-layer C, which may not be the measured centre, were 2.01 eV too high (62%). Against 46 measured levels of main-group defects in bulk crystals, placed in the middle of such stacks' channels, HSE06 gave a value for 43, and was 0.13 eV off on average (7% of the gap). That missed our marks, but beat predicting no change between like cases. Against 24 measured levels of transition metals placed likewise, HSE06 was 0.18 eV off on average (13% of the gap). That passed our check. Against 9 measured levels in insulators, which are less surely assigned, HSE06 gave a value for 7, and was 0.54 eV off on average (8% of the insulator's calculated gap), mostly too low. That missed our marks, but beat predicting no change between like cases. Against 36 measured valence offsets at insulators, HSE06 was 0.73 eV off on average (36% of their size), mostly too low. That missed our marks, but beat predicting no change between like cases. HSE06's isotropic hyperfine couplings were a median of 22% from 9 measured ones. That missed our marks, but beat predicting no change between like cases. This stack's HSE06 barrier for holes from MoS₂ into amorphous Al₂O₃, as a mean over its interfaces, is 2.48 eV (75%) under one laboratory's measurement, which was probably on sapphire. A 4×4 k-mesh moved r²SCAN's formation energies of seven defects by up to 0.03 eV (about 1%) in a stack on Si that is 12 Å wide, and a Si vacancy's by 0.18 eV (about 5%) in one of 11 Å. The search for forms had one round unless the method says two, and it can miss a lower one, above all in a glass. After one round, a harder search put some charge over 0.1 eV lower in r²SCAN in 18 of 70 random defects, by 0.55 eV on average (19% of those formation energies) and up to 1.3. After two, a third round did so in 8 of 50 others, by 0.47 eV on average (23% of those formation energies) and up to 1.0. A state with fewer than two unpaired electrons had our DFT code's light search for lower electronic states, and its standard one lowered none of 180 such states. In 139 defects, VASP's r²SCAN levels on the same structures differed by 0.02 eV on average (0.8% of the first layer's HSE06 gap).", "notes": ["In charge +1 the atoms ended in different forms in HSE06 and r²SCAN, so part of their difference is one of structure.", "In a cell of twice the area, charge +1 relaxed to other bonds, which is part of its change there.", "The defect may have further levels in its own layer's wider gap, since a charge whose orbital lies in the bands of monolayer MoS₂ can't be kept on it here.", "In charge −1 it lies 0.4 Å into the monolayer MoS₂ from interface 1, monolayer MoS₂ under amorphous Al₂O₃.", "At a level outside the gap of monolayer MoS₂, one of the two charges would in time give its carrier to those bands. It stays at the defect here, since this thin cell's gap is wider or its own atoms hold it."], "conventions": "Edges, levels and orbitals count from each functional's own valence edge of monolayer MoS₂, where that layer comes nearest to the defect. A formation energy has the Fermi level there, and exchanges atoms with H₂ molecules. Atoms keep their numbers in the clean stack. The near atoms' places count from the defect's centre, with z across the layers. Each is at its periodic image nearest that, so a bond may cross the cell's edge. An IAO charge is an atom's charge in our DFT code's intrinsic atomic orbitals. A distortion leaves out any shift of the whole sheet against the film.", "band_edges_eV": {"HSE06": {"monolayer MoS₂": {"valence": 0.0, "conduction": 2.12}, "amorphous Al₂O₃": {"valence": -0.58, "conduction": 4.86}}, "HISS": {"monolayer MoS₂": {"valence": 0.0, "conduction": 2.14}, "amorphous Al₂O₃": {"valence": -1.1, "conduction": 5.41}}, "TASK": {"monolayer MoS₂": {"valence": 0.0, "conduction": 1.76}, "amorphous Al₂O₃": {"valence": -0.07, "conduction": 6.04}}, "r²SCAN": {"monolayer MoS₂": {"valence": 0.0, "conduction": 1.73}, "amorphous Al₂O₃": {"valence": -0.06, "conduction": 4.23}}}, "lowest held charges as the Fermi level rises through the gap of monolayer MoS₂": {"HSE06": ["+1"], "HISS": ["+1"], "TASK": ["+1"], "r²SCAN": ["+1"]}, "charge_transition_levels": [{"charges": "+1/−1", "eV": {"HSE06": 2.77, "HISS": 2.87, "TASK": 2.71, "r²SCAN": 2.39}, "against monolayer MoS₂": {"over the conduction edge": ["HSE06", "HISS", "TASK", "r²SCAN"]}, "in_HSE06": {"both_charges_can_be_the_lowest": true, "mass_weighted_distortion_angstrom_root_u": 9.5, "note": "The two charges differ in their bonds, so the distortion and any relaxation energy include that rebonding, which may have a barrier.", "from the edges of monolayer MoS₂, eV": {"over_valence": 2.77, "under_conduction": -0.65}, "from the edges of amorphous Al₂O₃, eV": {"over_valence": 3.35, "under_conduction": 2.09}, "eV in a cell of twice the area": 2.81}}], "charge_states": [{"charge": "+1", "formation_energy_eV": {"HSE06": -2.31, "HISS": -2.41, "r²SCAN": -1.75}, "in_HSE06": {"net_spin_moment_mu_B": 0, "atoms": [{"atom": "H211", "bonds_angstrom": {"O163": 0.966}, "iao_charge": 0.4}, {"atom": "Al52", "bonds_angstrom": {"O167": 1.758, "O159": 1.762, "O127": 1.768, "O193": 1.797}, "bond_angles_degrees": [90.4, 97.8, 107.8, 110.5, 112.3, 134.1], "iao_charge": 1.34, "iao_charge_in_the_clean_stack": 1.33}, {"atom": "O163", "bonds_angstrom": {"H211": 0.966, "Al70": 1.84, "Al97": 1.844}, "bond_angles_degrees": [115.4, 121.0, 121.8], "iao_charge": -0.79, "iao_charge_in_the_clean_stack": -0.89}, {"atom": "Al80", "bonds_angstrom": {"O155": 1.808, "O125": 1.863, "O149": 1.866, "O126": 1.91, "O120": 2.217}, "iao_charge": 1.31, "iao_charge_in_the_clean_stack": 1.3}, {"atom": "O190", "bonds_angstrom": {"Al97": 1.78, "Al103": 1.82, "Al73": 2.021}, "bond_angles_degrees": [94.3, 127.5, 128.2], "iao_charge": -0.89, "iao_charge_in_the_clean_stack": -0.88}], "new_bonds_angstrom": {"Al49–O129": 2.01, "Al58–O141": 2.12, "Al99–O135": 2.06, "O163–H211": 0.97}, "broken_bonds_angstrom": {"Al52–O163": 3.37, "Al80–O190": 2.42}, "largest_move_of_a_host_atom_angstrom": {"within 5 Å": 0.88, "beyond": 0.51}, "included_correction_for_periodic_images_eV": 0.12, "near_atoms_angstrom": {"H211": [0.0, 0.0, 0.0], "O163": [-0.01, 0.19, 0.95], "S39": [-0.08, 0.12, -2.47], "Al97": [0.05, 1.93, 1.56], "Al70": [0.35, -1.11, 2.2], "O202": [0.28, -2.66, 1.39], "O193": [-3.06, 0.96, 0.46], "H206": [-3.14, 0.8, -0.49], "O121": [-0.56, 3.26, 0.64], "Al52": [-3.26, -0.57, 1.37], "O144": [1.59, -0.48, 3.18], "O190": [-0.54, 1.54, 3.2], "O126": [1.6, 2.45, 2.14], "O167": [-2.67, -2.21, 1.14], "O177": [-0.78, -1.15, 3.53], "S36": [1.51, -2.63, -2.47], "S46": [3.09, 0.13, -2.46], "Al73": [0.24, 0.22, 4.51], "O159": [-3.33, -0.18, 3.08], "Al103": [-2.26, 1.28, 3.74], "O127": [-4.84, -1.03, 0.71], "Al80": [1.04, 3.28, 3.76], "O120": [1.68, 1.44, 4.83], "O125": [-0.04, 4.63, 3.07], "O149": [2.8, 3.89, 3.59], "O155": [0.53, 3.52, 5.48]}}, "change of HSE06's formation energy in a cell of twice the area, eV": -0.05, "higher_forms_without_the_electronic_search": {"HSE06": [{"eV_higher": 0.04, "net_spin_moment_mu_B": 0, "new_bonds_angstrom": {"Al82–O137": 2.26, "Al99–O135": 2.04, "O134–H211": 0.96}, "broken_bonds_angstrom": {"Al88–O134": 2.82}}], "r²SCAN": [{"eV_higher": 0.14, "net_spin_moment_mu_B": 0, "new_bonds_angstrom": {"O127–H211": 0.97}, "broken_bonds_angstrom": {"Al52–O127": 2.71}}, {"eV_higher": 0.18, "net_spin_moment_mu_B": 0, "new_bonds_angstrom": {"O127–H211": 0.97}, "broken_bonds_angstrom": {"Al52–O127": 2.58, "Al99–O137": 2.41}}, {"eV_higher": 0.69, "net_spin_moment_mu_B": 0, "new_bonds_angstrom": {"O167–H211": 0.98}, "broken_bonds_angstrom": {"Al88–O167": 2.66}}, {"eV_higher": 1.04, "net_spin_moment_mu_B": 0, "new_bonds_angstrom": {"O193–H211": 1.01}}, {"eV_higher": 1.94, "net_spin_moment_mu_B": 0, "new_bonds_angstrom": {"S24–H211": 1.38}}]}}, {"charge": "−1", "formation_energy_eV": {"HSE06": 3.23, "HISS": 3.33, "r²SCAN": 3.02}, "in_HSE06": {"net_spin_moment_mu_B": 0, "atoms": [{"atom": "H211", "bonds_angstrom": {"S24": 1.391}, "iao_charge": 0.03}], "new_bonds_angstrom": {"S24–H211": 1.39}, "largest_move_of_a_host_atom_angstrom": {"within 5 Å": 0.35, "beyond": 0.34}, "included_correction_for_periodic_images_eV": -0.02, "near_atoms_angstrom": {"O163": [-0.79, 0.06, 1.31], "Al97": [-0.19, 1.76, 1.57], "Al70": [0.17, -1.1, 2.24], "S39": [-0.15, 0.17, -2.52], "O202": [0.26, -2.7, 1.47], "Al52": [-2.85, -0.47, 1.34], "O193": [-3.08, 1.06, 0.36], "O121": [-0.63, 3.2, 0.67], "O126": [1.48, 2.23, 2.01], "H206": [-3.28, 0.83, -0.57], "O144": [1.53, -0.49, 3.12], "O167": [-2.62, -2.27, 1.2], "O190": [-0.49, 1.7, 3.38], "S36": [1.49, -2.53, -2.44], "S24": [-1.69, -2.77, -2.18], "S46": [3.05, 0.2, -2.46], "O177": [-0.71, -1.26, 3.76], "H211": [-1.71, -3.88, -1.35]}}, "change of HSE06's formation energy in a cell of twice the area, eV": 0.04, "higher_forms_without_the_electronic_search": {"HSE06": [{"eV_higher": 0.05, "net_spin_moment_mu_B": 0, "new_bonds_angstrom": {"S24–H211": 1.4, "Al58–O141": 2.13, "Al99–O135": 2.1}}], "r²SCAN": [{"eV_higher": 0.07, "net_spin_moment_mu_B": 0, "new_bonds_angstrom": {"S13–H211": 1.42}}, {"eV_higher": 0.5, "net_spin_moment_mu_B": 0, "new_bonds_angstrom": {"S39–H211": 1.34}, "broken_bonds_angstrom": {"Mo38–S39": 3.25}}, {"eV_higher": 0.56, "net_spin_moment_mu_B": 0, "new_bonds_angstrom": {"S24–H211": 1.34}, "broken_bonds_angstrom": {"S24–Mo38": 3.22}}, {"eV_higher": 0.67, "net_spin_moment_mu_B": 0, "new_bonds_angstrom": {"S10–H211": 1.34, "Al58–O141": 2.13}, "broken_bonds_angstrom": {"S10–Mo23": 3.23}}]}}], "charges_tried_and_not_held": {"HSE06": {"0": "the charge or a change of bonds went elsewhere in the stack"}}, "agreement_of_the_functionals": {"formation_energies_of_one_sign": "2 of 2"}, "run_times": ["r²SCAN relaxation in our DFT code, 37 runs (210 to 211 atoms): 71 to 713 s each on 16 vCPUs (AMD EPYC, AMD EPYC 9755, Intel Xeon, Intel Xeon 6975P-C).", "search of the defect's forms with the learned potential PET-MAD, 2 runs (211 atoms): 357 to 446 s each on 16 vCPUs (Intel Xeon).", "r²SCAN single point with a search for lower states in our DFT code, 7 runs (210 to 211 atoms): 176 to 379 s each on 16 vCPUs (AMD EPYC, Intel Xeon, Intel Xeon 6975P-C).", "r²SCAN rough single points on the proposed forms in our DFT code, 5 runs (211 atoms): 70 to 97 s each on 16 vCPUs (AMD EPYC, Intel Xeon, Intel Xeon 6975P-C).", "relaxations with a learned potential, and not DFT, 6 runs (211 atoms): 8 to 16 s each on one shared H100.", "HSE06 relaxation in our DFT code, 6 runs (210 to 211 atoms): 394 to 1,140 s each on 16 vCPUs (AMD EPYC, Intel Xeon).", "HSE06 single point with a search for lower states in our DFT code (210 atoms): 40 s on one H200.", "HSE06 single point with a search for lower states in our DFT code, 2 runs (211 atoms): 2,481 to 3,989 s each on 16 vCPUs (Intel Xeon).", "HISS single point with a search for lower states in our DFT code, 2 runs (211 atoms): 1,924 to 3,258 s each on 16 vCPUs (AMD EPYC, Intel Xeon).", "HISS single point with a search for lower states in our DFT code (210 atoms): 93 s on one H200.", "TASK single point with a search for lower states in our DFT code, 3 runs (210 to 211 atoms): 315 to 465 s each on 16 vCPUs (AMD EPYC, Intel Xeon).", "HSE06 relaxation in our DFT code (420 atoms): 94 s on one H200.", "HSE06 relaxation in our DFT code, 2 runs (421 atoms): 844 to 850 s each on 32 vCPUs (AMD EPYC)."]}